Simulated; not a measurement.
{"material": "Rh(111) on CeO₂(110) (fluorite structure)", "family": "metal films on oxides and halides", "design": {"metal": "Rh(111)", "substrate": "CeO2(110)"}, "interface": "Rh(111) on CeO₂(110) (fluorite structure)", "metal_structure": "fcc", "model": "A clean film on a clean face, at 0 K. It is strained to a common cell with at least six of its atoms to a layer, and never to a smaller one or a multiple of that, even where the two lattices match, so it usually meets the face at many different sites. The work of adhesion is the work to part them, or twice the metal's surface energy if that is less. The contact angle follows from it by the Young–Dupré equation.", "method": "r²SCAN+rVV10 with PAW at 450 eV, in the DFT code. The learned potential PET-MAD searched for the face's reconstruction and the film's placing, and DFT relaxed the lowest that it found, with the ceramic's lower half held and the film's outer layers rigid. There is no dipole correction. Each material's crystal and surface energy, and an insulator's band edges, were calculated once beforehand, and aren't among this design's timed runs.", "check_against_measurements": {"summary": "The work of adhesion was compared with published wetting, mostly read at second hand (Harding 1970, Ogino 1973, Li 1992, Gladkikh 2015, and others). Nearly all is of liquid drops, whose works were divided by 0.78, the median ratio of the liquids' measured tensions to the calculated surface energies. On 46 pairs, changes were 0.73 J/m² off, against 0.84 for predicting none, but changes of substrate alone were no better than predicting none, and Fe, Co and Ni on silica came out about 1 J/m² too low. So the least change is supported only for a change of metal. A single contact angle, fitted to all pairs, does better, at 0.60. Pairs that reacted in the laboratory were left out, though some are allowed here, such as Ti on MgO. The angle was not scored, and the height and the barrier are unchecked. Three pairs that were found later, on Y₂O₃ and BaTiO₃, were missed by 0.4 to 0.6 J/m², and leave those figures nearly as they are. Only 16 of the listed crystals were compared, so the rest are unchecked, as are films of Sb, Bi and compounds.", "properties": {"work of adhesion": {"bar": "missed, with an error in a change of 0.73 J/m² where at most 0.45 was allowed, and 73% of signs right where 80% were needed", "least_change_taken_as_resolved": "0.8 J/m²"}}, "failed": {"a work of adhesion's change between two substrates": "an error in a change of 0.68 J/m², against a bar of 0.45 and 0.60 for predicting no change"}}, "warnings": ["There is no Hubbard U, and no spin unless the metal is a magnet, so electrons that pass to the oxide's cations are poorly described."], "work_of_adhesion_J_per_m2": 1.71, "work_to_part_J_per_m2": 1.71, "work_to_part_before_sides_relax_J_per_m2": 2.18, "work_to_part_by_PET_MAD_J_per_m2": 1.26, "given_back_as_sides_relax_J_per_m2": {"film": 0.19, "ceramic": 0.28}, "contact_angle_degrees": 111, "metal_surface_energy_J_per_m2": 2.67, "ceramic_surface_energy_mean_of_both_faces_J_per_m2": 1.46, "first_layer_above_highest_ceramic_atom_angstrom": 2.06, "first_layer_to_nearest_ceramic_atom": {"Rh–Ce": {"least_angstrom": 2.53, "mean_angstrom": 3.03, "film_atoms": 16, "film_atoms_near_the_least": 5, "near_means_within_angstrom": 0.35}, "Rh–O": {"least_angstrom": 2.07, "mean_angstrom": 2.44, "film_atoms": 16, "film_atoms_near_the_least": 10, "near_means_within_angstrom": 0.35}}, "in_the_top_angstrom_of_a_cell_of_the_bare_face": "2 O and 1 Ce", "area_angstrom2": 103.9, "film_principal_strains": [0.0328, 0.0119], "angle_as_laid_between_film_shortest_in_plane_bond_and_face_shortest_repeat_degrees": 29.5, "k_mesh": [5, 2, 1], "electron_barrier_with_HSE06_edges_eV": 1.04, "ceramic_HSE06_gap_on_its_mesh_eV": 3.7, "barrier_range_over_the_middle_atoms_eV": 0.17, "barrier_definition": "The bulk's HSE06 conduction edge, lined up on the electrostatic potential at the slab's middle atoms, less the slab's r²SCAN+rVV10 Fermi level. The range is the span of those atoms' line-ups. That span is between single sites of a thin, relaxed slab, and isn't the mean's error. In 173 test designs the innermost atoms alone moved the mean by at most about 0.25 eV.", "bulk_HSE06_and_r2SCAN_edges_seconds_on_16_CPUs": 5, "structure_relaxed_by_PET_MAD": {"cell_angstrom": [[0.0, 5.421, 0.0], [-19.166, 0.0, 0.0], [0.0, 0.0, 27.419]], "elements": ["Ce", "Ce", "Ce", "Ce", "Ce", "O", "O", "O", "O", "O", "O", "O", "O", "O", "O", "Ce", "Ce", "Ce", "Ce", "Ce", "O", "O", "O", "O", "O", "O", "O", "O", "O", "O", "Ce", "Ce", "Ce", "Ce", "Ce", "O", "O", "O", "O", "O", "O", "O", "O", "O", "O", "Ce", "Ce", "Ce", "Ce", "Ce", "O", "O", "O", "O", "O", "O", "O", "O", "O", "O", "Ce", "Ce", "Ce", "Ce", "Ce", "O", "O", "O", "O", "O", "O", "O", "O", "O", "O", "Rh", "Rh", "Rh", "Rh", "Rh", "Rh", "Rh", "Rh", "Rh", "Rh", "Rh", "Rh", "Rh", "Rh", "Rh", "Rh", "Rh", "Rh", "Rh", "Rh", "Rh", "Rh", "Rh", "Rh", "Rh", "Rh", "Rh", "Rh", "Rh", "Rh", "Rh", "Rh", "Rh", "Rh", "Rh", "Rh", "Rh", "Rh", "Rh", "Rh", "Rh", "Rh", "Rh", "Rh", "Rh", "Rh", "Rh", "Rh", "Rh", "Rh", "Rh", "Rh", "Rh", "Rh", "Rh", "Rh", "Rh", "Rh", "Rh", "Rh", "Rh", "Rh", "Rh", "Rh"], "positions_angstrom": [[-13.417, 2.711, 5.626], [-9.584, 2.711, 5.626], [-5.751, 2.711, 5.626], [-1.918, 2.711, 5.626], [-17.251, 2.711, 5.626], [-15.331, 1.43, 5.5], [-11.498, 1.43, 5.5], [-7.665, 1.43, 5.5], [-3.831, 1.43, 5.5], [-19.164, 1.43, 5.5], [-15.333, 3.998, 5.504], [-11.499, 3.998, 5.504], [-7.666, 3.998, 5.504], [-3.833, 3.998, 5.504], [-19.166, 3.998, 5.504], [-15.332, 5.421, 7.311], [-11.499, 5.421, 7.311], [-7.666, 5.421, 7.311], [-3.832, 5.421, 7.311], [-19.166, 5.421, 7.311], [-13.416, 4.057, 7.382], [-9.583, 4.057, 7.382], [-5.75, 4.057, 7.382], [-1.916, 4.057, 7.382], [-17.249, 4.057, 7.382], [-13.416, 1.362, 7.381], [-9.583, 1.362, 7.381], [-5.75, 1.362, 7.381], [-1.916, 1.362, 7.381], [-17.249, 1.362, 7.381], [-13.416, 2.71, 9.304], [-9.583, 2.71, 9.304], [-5.75, 2.71, 9.304], [-1.917, 2.71, 9.304], [-17.25, 2.71, 9.304], [-15.333, 1.355, 9.305], [-11.5, 1.355, 9.305], [-7.666, 1.355, 9.305], [-3.833, 1.355, 9.305], [0.0, 1.355, 9.305], [-15.333, 4.066, 9.305], [-11.5, 4.066, 9.305], [-7.666, 4.066, 9.305], [-3.833, 4.066, 9.305], [0.0, 4.066, 9.305], [-15.341, 5.455, 11.284], [-11.497, 5.502, 11.304], [-7.655, 5.459, 11.268], [-3.829, 5.344, 11.268], [-0.006, 5.368, 11.259], [-13.44, 4.137, 11.275], [-9.552, 4.131, 11.275], [-5.727, 4.02, 11.224], [-1.909, 3.974, 11.292], [-17.28, 4.062, 11.209], [-13.427, 1.425, 11.303], [-9.633, 1.414, 11.243], [-5.714, 1.295, 11.187], [-1.916, 1.265, 11.255], [-17.244, 1.331, 11.206], [-13.44, 2.848, 13.084], [-9.524, 2.817, 13.057], [-5.756, 2.628, 12.996], [-1.915, 2.536, 13.081], [-17.265, 2.689, 12.989], [-15.515, 4.227, 13.265], [-11.489, 4.289, 13.27], [-7.458, 4.199, 13.31], [-3.826, 3.76, 13.295], [-0.018, 3.784, 13.322], [-15.367, 1.535, 13.309], [-11.485, 1.63, 13.291], [-7.691, 1.493, 13.04], [-3.906, 1.082, 13.262], [0.098, 1.102, 13.258], [-9.038, 3.229, 15.592], [-25.901, 1.85, 15.516], [-13.809, 3.227, 15.591], [-11.428, 1.775, 15.369], [-9.052, 5.921, 15.5], [-25.94, 4.58, 15.292], [-18.735, 3.477, 15.4], [-16.038, 1.749, 15.384], [-13.764, 5.885, 15.496], [-11.423, 4.544, 15.309], [-23.336, 3.498, 15.373], [-21.029, 2.006, 15.586], [-18.676, 6.159, 15.287], [-16.108, 4.53, 15.286], [-23.387, 6.148, 15.29], [-21.015, 4.791, 15.523], [-9.893, 4.634, 17.618], [-26.586, 3.281, 17.636], [-14.678, 4.628, 17.637], [-12.205, 3.248, 17.606], [-9.884, 1.89, 17.617], [-26.638, 5.956, 17.632], [-19.418, 4.711, 17.6], [-17.039, 3.264, 17.489], [-14.644, 1.892, 17.655], [-12.242, 5.947, 17.572], [-24.27, 4.715, 17.475], [-21.857, 3.342, 17.64], [-19.374, 1.979, 17.599], [-17.058, 5.962, 17.465], [-24.227, 1.988, 17.523], [-21.889, 6.023, 17.636], [-10.663, 5.997, 19.732], [-8.267, 4.641, 19.732], [-15.454, 5.997, 19.732], [-13.059, 4.641, 19.732], [-10.663, 3.286, 19.732], [-8.267, 1.931, 19.732], [-20.246, 5.997, 19.732], [-17.85, 4.641, 19.732], [-15.454, 3.286, 19.732], [-13.059, 1.931, 19.732], [-25.038, 5.997, 19.732], [-22.642, 4.641, 19.732], [-20.246, 3.286, 19.732], [-17.85, 1.931, 19.732], [-25.038, 3.286, 19.732], [-22.642, 1.931, 19.732], [-9.066, 3.286, 21.919], [-25.836, 1.931, 21.919], [-13.857, 3.286, 21.919], [-11.462, 1.931, 21.919], [-9.066, 5.997, 21.919], [-25.836, 4.641, 21.919], [-18.649, 3.286, 21.919], [-16.253, 1.931, 21.919], [-13.857, 5.997, 21.919], [-11.462, 4.641, 21.919], [-23.44, 3.286, 21.919], [-21.045, 1.931, 21.919], [-18.649, 5.997, 21.919], [-16.253, 4.641, 21.919], [-23.44, 5.997, 21.919], [-21.045, 4.641, 21.919]]}, "structure_relaxed_by_DFT": {"cell_angstrom": [[0.0, 5.421, 0.0], [-19.166, 0.0, 0.0], [0.0, 0.0, 27.419]], "elements": ["Ce", "Ce", "Ce", "Ce", "Ce", "O", "O", "O", "O", "O", "O", "O", "O", "O", "O", "Ce", "Ce", "Ce", "Ce", "Ce", "O", "O", "O", "O", "O", "O", "O", "O", "O", "O", "Ce", "Ce", "Ce", "Ce", "Ce", "O", "O", "O", "O", "O", "O", "O", "O", "O", "O", "Ce", "Ce", "Ce", "Ce", "Ce", "O", "O", "O", "O", "O", "O", "O", "O", "O", "O", "Ce", "Ce", "Ce", "Ce", "Ce", "O", "O", "O", "O", "O", "O", "O", "O", "O", "O", "Rh", "Rh", "Rh", "Rh", "Rh", "Rh", "Rh", "Rh", "Rh", "Rh", "Rh", "Rh", "Rh", "Rh", "Rh", "Rh", "Rh", "Rh", "Rh", "Rh", "Rh", "Rh", "Rh", "Rh", "Rh", "Rh", "Rh", "Rh", "Rh", "Rh", "Rh", "Rh", "Rh", "Rh", "Rh", "Rh", "Rh", "Rh", "Rh", "Rh", "Rh", "Rh", "Rh", "Rh", "Rh", "Rh", "Rh", "Rh", "Rh", "Rh", "Rh", "Rh", "Rh", "Rh", "Rh", "Rh", "Rh", "Rh", "Rh", "Rh", "Rh", "Rh", "Rh", "Rh"], "positions_angstrom": [[-13.417, 2.711, 5.626], [-9.584, 2.711, 5.626], [-5.751, 2.711, 5.626], [-1.918, 2.711, 5.626], [-17.251, 2.711, 5.626], [-15.331, 1.43, 5.5], [-11.498, 1.43, 5.5], [-7.665, 1.43, 5.5], [-3.831, 1.43, 5.5], [-19.164, 1.43, 5.5], [-15.333, 3.998, 5.504], [-11.499, 3.998, 5.504], [-7.666, 3.998, 5.504], [-3.833, 3.998, 5.504], [-19.166, 3.998, 5.504], [-15.332, 5.421, 7.311], [-11.499, 5.421, 7.311], [-7.666, 5.421, 7.311], [-3.832, 5.421, 7.311], [-19.166, 5.421, 7.311], [-13.416, 4.057, 7.382], [-9.583, 4.057, 7.382], [-5.75, 4.057, 7.382], [-1.916, 4.057, 7.382], [-17.249, 4.057, 7.382], [-13.416, 1.362, 7.381], [-9.583, 1.362, 7.381], [-5.75, 1.362, 7.381], [-1.916, 1.362, 7.381], [-17.249, 1.362, 7.381], [-13.416, 2.71, 9.304], [-9.583, 2.71, 9.304], [-5.75, 2.71, 9.304], [-1.917, 2.71, 9.304], [-17.25, 2.71, 9.304], [-15.333, 1.355, 9.305], [-11.5, 1.355, 9.305], [-7.666, 1.355, 9.305], [-3.833, 1.355, 9.305], [0.0, 1.355, 9.305], [-15.333, 4.066, 9.305], [-11.5, 4.066, 9.305], [-7.666, 4.066, 9.305], [-3.833, 4.066, 9.305], [0.0, 4.066, 9.305], [-15.35, 5.448, 11.25], [-11.496, 5.5, 11.278], [-7.645, 5.442, 11.254], [-3.827, 5.359, 11.236], [-0.0, 5.365, 11.236], [-13.432, 4.14, 11.244], [-9.56, 4.137, 11.241], [-5.722, 4.048, 11.189], [-1.913, 3.98, 11.266], [-17.273, 4.058, 11.189], [-13.432, 1.424, 11.276], [-9.563, 1.419, 11.272], [-5.752, 1.317, 11.187], [-1.914, 1.269, 11.227], [-17.24, 1.327, 11.186], [-13.441, 2.837, 13.051], [-9.54, 2.831, 13.048], [-5.72, 2.668, 12.968], [-1.91, 2.548, 13.052], [-17.267, 2.685, 12.969], [-15.52, 4.223, 13.242], [-11.484, 4.288, 13.236], [-7.466, 4.208, 13.24], [-3.81, 3.816, 13.262], [-0.019, 3.822, 13.272], [-15.36, 1.501, 13.303], [-11.494, 1.611, 13.242], [-7.64, 1.484, 13.302], [-3.92, 1.108, 13.221], [0.109, 1.116, 13.218], [-9.088, 3.25, 15.509], [-26.002, 1.813, 15.358], [-13.854, 3.247, 15.51], [-11.478, 1.78, 15.322], [-9.097, 5.908, 15.421], [-25.949, 4.546, 15.261], [-18.754, 3.452, 15.336], [-16.113, 1.777, 15.342], [-13.83, 5.917, 15.429], [-11.477, 4.557, 15.287], [-23.381, 3.476, 15.325], [-21.056, 1.979, 15.514], [-18.704, 6.139, 15.251], [-16.161, 4.55, 15.259], [-23.42, 6.134, 15.252], [-21.046, 4.766, 15.452], [-9.923, 4.637, 17.558], [-26.614, 3.266, 17.559], [-14.704, 4.635, 17.586], [-12.248, 3.244, 17.529], [-9.903, 1.891, 17.56], [-26.664, 5.956, 17.559], [-19.459, 4.694, 17.534], [-17.056, 3.258, 17.451], [-14.672, 1.899, 17.598], [-12.287, 5.949, 17.508], [-24.295, 4.686, 17.435], [-21.884, 3.323, 17.578], [-19.411, 1.969, 17.533], [-17.082, 5.962, 17.436], [-24.278, 1.968, 17.443], [-21.92, 6.004, 17.578], [-10.699, 5.99, 19.653], [-8.303, 4.635, 19.653], [-15.491, 5.99, 19.653], [-13.095, 4.635, 19.653], [-10.699, 3.28, 19.653], [-8.303, 1.925, 19.653], [-20.282, 5.99, 19.653], [-17.886, 4.635, 19.653], [-15.491, 3.28, 19.653], [-13.095, 1.925, 19.653], [-25.074, 5.99, 19.653], [-22.678, 4.635, 19.653], [-20.282, 3.28, 19.653], [-17.886, 1.925, 19.653], [-25.074, 3.28, 19.653], [-22.678, 1.925, 19.653], [-9.102, 3.28, 21.841], [-25.872, 1.925, 21.841], [-13.894, 3.28, 21.841], [-11.498, 1.925, 21.841], [-9.102, 5.99, 21.841], [-25.872, 4.635, 21.841], [-18.685, 3.28, 21.841], [-16.289, 1.925, 21.841], [-13.894, 5.99, 21.841], [-11.498, 4.635, 21.841], [-23.477, 3.28, 21.841], [-21.081, 1.925, 21.841], [-18.685, 5.99, 21.841], [-16.289, 4.635, 21.841], [-23.477, 5.99, 21.841], [-21.081, 4.635, 21.841]]}, "run_times": ["search of a film's placings with PET-MAD (139 atoms): 159 s on 16 vCPUs (AMD EPYC).", "r²SCAN+rVV10 relaxation of a slab, 5 runs (75 to 139 atoms): 425 to 5,725 s each on 16 vCPUs (AMD EPYC, Intel Xeon).", "r²SCAN+rVV10 relaxation of a slab, 2 runs (64 atoms): 70 to 509 s each on 16 vCPUs (AMD EPYC, Intel Xeon).", "r²SCAN+rVV10 levels of a slab (139 atoms): 2,036 s on 16 vCPUs (Intel Xeon)."]}